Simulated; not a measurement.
{"material": "amorphous SiO₂/largely crystalline HfO₂ with an oxide layer of 50% Ba and 50% La", "family": "dipole layers between amorphous silica and largely crystalline hafnia", "design": {"dopant": "Ba", "codopant": "La", "share": 50}, "added_cations_1e14_per_cm2": {"Ba": 3.63, "La": 3.63}, "method": "Learned potentials made this structure. NEP89 quenched the two films, and PET-MAD relaxed them, and then, with every mass set to 25 u, melted the middle of the stack at 5000 K, held it at 3200 K for 4.5 ps, cooled it to 1400 K in 9 ps and then to 100 K, and relaxed it. r²SCAN at 500 eV (PAW, Γ point, dipole correction) then relaxed it for up to 12 steps, towards 0.12 eV/Å. Atoms tagged 0 stayed where the potentials put them, and those tagged 2 moved as one body. The undoped stacks' and crystalline oxides' values were calculated beforehand in the DFT code, with the same PAW files. A threshold shift is the vacuum step of a blank, which is the same stack with a layer of HfO₂, less this stack's.", "check_against_measurements": "This method missed its check: for six elements, differences between mean shifts were 0.32 V off, where 0.25 was allowed and predicting no change gives 0.44. That supports a large change's direction, and not its size. The other quantities are unchecked. No measured shift was compared for Ba.", "limits": "There is no silicon channel, gate metal or fixed charge, and the layer was put at the interface by hand. The potentials have no explicit long-range electrostatics. PET-MAD's energies favour large dipoles more than r²SCAN's do, so it probably exaggerates differences between layers. The slab's free faces can set its gap. The melt's height is fixed by an assumed volume for each oxide, which the added thickness mostly repeats.", "note": "This is one small glass. Its step scatters from glass to glass by 0.6 to 1.2 V, depending on the layer, so only the mean of many is a prediction. A state's shares are as the DFT code divides it among the atoms, and another division would give other shares.", "zero_of_the_shifts": "The blank only adds HfO₂ to HfO₂, which should shift nothing, yet its vacuum step lies 0.26 ± 0.05 V from that of the stack with no layer, for an unknown cause. So the zero of these shifts is unsure by about that much, and those from the blank were mostly more negative than the measured ones.", "threshold_shift_of_all_cells_V": {"mean": -1.017, "standard_error": 0.071, "cells": 128, "mean_from_the_stack_with_no_layer": -0.752}, "r2SCAN": {"vacuum_step_hafnia_less_silica_eV": -0.422, "slab_gap_eV": 4.231, "highest_filled_state_shares": {"O": 0.89, "Si": 0.0, "Hf": 0.01, "La": 0.07, "Ba": 0.03}, "lowest_empty_state_shares": {"O": 0.43, "Si": 0.01, "Hf": 0.5, "La": 0.06, "Ba": 0.0}, "threshold_shift_V": -1.128, "largest_force_left_eV_per_angstrom": 0.074, "dopants": {"Ba": {"effective_coordination_number": 6.41, "oxygen_bond_angstrom": 2.756, "share_of_its_oxygens_on_Si": 0.62, "share_of_its_oxygens_on_Hf": 0.42}, "La": {"effective_coordination_number": 5.76, "oxygen_bond_angstrom": 2.452, "share_of_its_oxygens_on_Si": 0.67, "share_of_its_oxygens_on_Hf": 0.43}}, "Si_O_Si_bridges": 40, "oxygens_on_one_Si": 16, "O_O_bonds": 0}, "structure_from_the_learned_potentials": {"cell_angstrom": [10.5, 10.5, 30.0], "elements": "O O Si O O O O O O O Si O O O Si Si O O Si Si O O Si Si O O Si O Si Si O Si Si Si Si Si O Si Si O Si O Si O O O O O Si O O O O O O Si O O O O O O O Si O O Si O O O O O Hf O O Hf O O O O O Hf Hf Hf O Hf O O O O Hf O O O Hf O O Hf Hf O O O O O O O Hf O O O Hf Hf Hf O O O O O O O O Hf O O O Hf Hf Hf O Hf O Hf O O Hf O O O O Hf Hf Hf O O La Ba La O O La O Ba O O O O O Ba O La Ba O", "tags": "010111010010110100001001011111000111000000000101000011110111110111111000211212212211112222212211112211211212211121122121221121121222211211221221111111111111111111", "positions_angstrom": [[8.918, 8.432, 8.585], [1.004, 9.032, 13.066], [9.775, 1.052, 7.352], [7.374, 9.734, 10.276], [8.337, 7.073, 10.753], [5.829, 0.827, 11.694], [4.837, 8.443, 8.183], [8.28, 3.667, 17.192], [6.283, 1.078, 8.799], [0.777, 1.049, 6.764], [9.3, 6.029, 11.651], [5.702, 6.305, 5.755], [0.678, 0.617, 11.507], [4.94, 6.887, 10.216], [7.134, 6.383, 6.627], [10.409, 9.932, 12.353], [3.78, 4.45, 5.5], [2.109, 9.531, 5.64], [1.842, 8.138, 6.481], [5.511, 2.351, 8.154], [0.265, 5.664, 11.036], [2.535, 3.349, 7.454], [4.111, 5.93, 6.151], [8.753, 3.378, 10.601], [6.579, 3.515, 7.931], [10.424, 2.504, 16.852], [0.433, 1.531, 10.179], [2.461, 6.911, 10.871], [8.709, 9.893, 14.964], [8.551, 8.597, 10.148], [4.159, 5.885, 7.775], [8.142, 3.76, 7.653], [2.794, 3.078, 9.023], [3.568, 2.285, 15.652], [3.201, 4.589, 13.897], [9.387, 3.546, 15.983], [8.94, 2.442, 7.052], [2.239, 0.499, 6.338], [9.228, 8.556, 6.995], [8.087, 7.658, 6.225], [5.133, 6.892, 8.618], [8.111, 5.044, 6.628], [3.501, 2.99, 6.189], [4.367, 2.756, 9.222], [4.866, 2.257, 6.679], [10.278, 2.875, 10.785], [2.849, 6.98, 5.832], [2.411, 5.599, 14.917], [3.508, 9.333, 8.513], [3.264, 0.193, 7.619], [6.653, 6.576, 8.169], [2.259, 8.384, 8.05], [7.179, 9.681, 14.365], [2.767, 3.04, 14.398], [4.806, 4.751, 13.962], [3.799, 7.819, 10.99], [0.204, 7.961, 6.538], [2.341, 4.401, 9.862], [7.823, 2.034, 10.787], [8.444, 3.056, 14.734], [4.301, 8.139, 12.452], [2.477, 1.404, 16.492], [8.663, 4.085, 9.164], [6.76, 0.763, 10.383], [3.5, 9.266, 10.159], [8.443, 4.587, 11.652], [1.879, 5.408, 11.051], [1.898, 1.84, 9.574], [7.048, 0.096, 18.897], [9.102, 10.183, 6.743], [2.8, 1.732, 5.407], [9.939, 0.973, 8.972], [10.28, 8.021, 24.166], [5.021, 10.354, 20.805], [9.435, 8.603, 15.564], [6.78, 2.774, 24.169], [0.039, 5.264, 18.991], [1.533, 4.067, 24.541], [3.28, 1.298, 22.779], [6.873, 6.43, 15.895], [10.278, 9.273, 22.583], [3.28, 2.772, 24.167], [8.321, 1.652, 17.935], [1.585, 6.492, 19.657], [6.248, 7.809, 19.359], [6.78, 4.06, 20.41], [8.53, 1.628, 24.593], [3.28, 6.549, 22.781], [6.781, 6.548, 22.781], [8.528, 9.317, 24.541], [8.53, 5.436, 23.068], [8.408, 0.524, 16.137], [10.281, 6.551, 22.777], [1.529, 1.626, 24.591], [10.261, 9.67, 20.313], [9.376, 6.62, 13.124], [8.813, 8.411, 19.701], [10.09, 3.956, 20.419], [3.28, 8.022, 24.168], [5.029, 1.626, 24.592], [1.543, 4.975, 21.036], [9.983, 0.616, 18.772], [10.279, 1.3, 22.78], [3.183, 1.604, 19.31], [10.199, 4.945, 15.813], [5.03, 6.876, 24.593], [4.913, 6.39, 19.16], [6.779, 9.272, 22.584], [10.279, 4.023, 22.586], [4.35, 7.063, 17.326], [7.12, 9.267, 20.408], [2.873, 8.459, 17.322], [6.781, 8.021, 24.168], [1.532, 0.159, 20.992], [8.474, 5.163, 20.943], [5.026, 4.067, 24.542], [8.526, 4.068, 24.543], [1.176, 2.863, 19.586], [6.78, 1.299, 22.781], [5.163, 2.744, 20.319], [8.532, 6.876, 24.593], [5.03, 0.186, 23.068], [0.958, 8.051, 20.552], [4.262, 9.871, 18.279], [3.28, 4.022, 22.583], [3.137, 3.482, 20.401], [5.187, 1.116, 18.994], [1.528, 0.186, 23.066], [3.361, 7.664, 19.789], [5.03, 5.436, 23.069], [5.029, 9.316, 24.541], [8.528, 0.187, 23.068], [6.779, 4.021, 22.585], [3.175, 4.96, 19.053], [3.114, 9.621, 20.283], [1.528, 9.317, 24.539], [8.437, 2.842, 19.771], [6.376, 5.032, 18.685], [3.28, 9.271, 22.584], [10.28, 2.772, 24.169], [1.348, 1.292, 18.203], [1.529, 5.437, 23.069], [1.528, 6.876, 24.593], [8.587, 0.059, 21.06], [0.662, 7.284, 14.582], [6.505, 6.849, 13.35], [1.778, 4.596, 16.927], [3.933, 3.513, 16.652], [4.83, 1.488, 14.985], [6.923, 1.5, 13.738], [2.454, 4.801, 12.443], [3.267, 10.296, 13.307], [9.417, 0.048, 13.554], [2.564, 8.786, 15.483], [5.104, 5.311, 20.959], [9.679, 9.162, 11.147], [1.733, 9.783, 18.584], [6.24, 8.9, 16.749], [6.288, 2.098, 17.676], [6.109, 4.387, 16.271], [8.686, 6.557, 17.822], [1.499, 6.978, 17.633]]}, "structure_after_r2SCAN": {"cell_angstrom": [10.5, 10.5, 30.0], "elements": "O O Si O O O O O O O Si O O O Si Si O O Si Si O O Si Si O O Si O Si Si O Si Si Si Si Si O Si Si O Si O Si O O O O O Si O O O O O O Si O O O O O O O Si O O Si O O O O O Hf O O Hf O O O O O Hf Hf Hf O Hf O O O O Hf O O O Hf O O Hf Hf O O O O O O O Hf O O O Hf Hf Hf O O O O O O O O Hf O O O Hf Hf Hf O Hf O Hf O O Hf O O O O Hf Hf Hf O O La Ba La O O La O Ba O O O O O Ba O La Ba O", "tags": "010111010010110100001001011111000111000000000101000011110111110111111000211212212211112222212211112211211212211121122121221121121222211211221221111111111111111111", "positions_angstrom": [[8.918, 8.432, 8.585], [1.021, 8.946, 12.885], [9.775, 1.052, 7.352], [7.338, 9.727, 10.264], [8.243, 7.071, 10.692], [5.721, 0.808, 11.596], [4.837, 8.443, 8.183], [8.167, 3.68, 16.824], [6.283, 1.078, 8.799], [0.777, 1.049, 6.764], [9.258, 6.039, 11.548], [5.702, 6.305, 5.755], [0.707, 0.585, 11.448], [4.917, 6.887, 10.212], [7.134, 6.383, 6.627], [10.425, 9.875, 12.239], [3.78, 4.45, 5.5], [2.109, 9.531, 5.64], [1.842, 8.138, 6.481], [5.511, 2.351, 8.154], [0.184, 5.693, 10.841], [2.535, 3.349, 7.454], [4.111, 5.93, 6.151], [8.728, 3.367, 10.605], [6.579, 3.515, 7.931], [10.32, 2.51, 16.459], [0.43, 1.536, 10.168], [2.395, 6.944, 10.707], [8.644, 9.83, 14.732], [8.502, 8.591, 10.12], [4.159, 5.885, 7.775], [8.142, 3.76, 7.653], [2.794, 3.078, 9.023], [3.461, 2.236, 15.37], [3.151, 4.563, 13.671], [9.281, 3.553, 15.625], [8.94, 2.442, 7.052], [2.239, 0.499, 6.338], [9.228, 8.556, 6.995], [8.087, 7.658, 6.225], [5.133, 6.892, 8.618], [8.111, 5.044, 6.628], [3.501, 2.99, 6.189], [4.367, 2.756, 9.222], [4.866, 2.257, 6.679], [10.249, 2.854, 10.799], [2.849, 6.98, 5.832], [2.398, 5.548, 14.728], [3.508, 9.333, 8.513], [3.264, 0.193, 7.619], [6.653, 6.576, 8.169], [2.259, 8.384, 8.05], [7.17, 9.55, 14.045], [2.725, 2.992, 14.079], [4.754, 4.707, 13.683], [3.737, 7.811, 10.949], [0.204, 7.961, 6.538], [2.295, 4.435, 9.743], [7.782, 2.029, 10.789], [8.345, 3.065, 14.379], [4.194, 8.113, 12.421], [2.319, 1.375, 16.144], [8.663, 4.085, 9.164], [6.732, 0.755, 10.361], [3.488, 9.284, 10.147], [8.41, 4.6, 11.613], [1.795, 5.454, 10.895], [1.897, 1.852, 9.574], [6.847, 0.139, 18.494], [9.102, 10.183, 6.743], [2.8, 1.732, 5.407], [9.939, 0.973, 8.972], [10.074, 8.059, 23.749], [4.838, 10.403, 20.409], [9.366, 8.592, 15.426], [6.573, 2.811, 23.751], [-0.128, 5.277, 18.577], [1.326, 4.104, 24.123], [3.074, 1.336, 22.361], [6.748, 6.463, 15.562], [10.072, 9.311, 22.165], [3.074, 2.81, 23.749], [8.137, 1.678, 17.604], [1.406, 6.524, 19.233], [6.054, 7.85, 18.978], [6.594, 4.081, 20.002], [8.324, 1.666, 24.175], [3.074, 6.587, 22.363], [6.575, 6.586, 22.363], [8.322, 9.354, 24.123], [8.324, 5.474, 22.65], [8.215, 0.53, 15.795], [10.075, 6.588, 22.359], [1.323, 1.664, 24.173], [10.056, 9.677, 19.922], [9.378, 6.665, 12.992], [8.598, 8.457, 19.296], [9.91, 3.995, 20.016], [3.074, 8.06, 23.75], [4.823, 1.664, 24.175], [1.342, 5.015, 20.624], [9.798, 0.629, 18.388], [10.073, 1.337, 22.362], [2.984, 1.61, 18.947], [10.096, 4.948, 15.454], [4.824, 6.914, 24.175], [4.742, 6.422, 18.782], [6.573, 9.31, 22.166], [10.073, 4.061, 22.169], [4.215, 7.073, 16.956], [6.914, 9.317, 20.01], [2.753, 8.482, 16.989], [6.575, 8.059, 23.75], [1.323, 0.194, 20.578], [8.284, 5.195, 20.521], [4.82, 4.105, 24.124], [8.32, 4.106, 24.125], [0.992, 2.901, 19.173], [6.574, 1.337, 22.363], [4.964, 2.78, 19.917], [8.326, 6.914, 24.175], [4.824, 0.224, 22.65], [0.755, 8.058, 20.14], [4.09, 9.911, 17.9], [3.073, 4.06, 22.165], [2.948, 3.508, 20.014], [4.986, 1.165, 18.592], [1.322, 0.224, 22.648], [3.178, 7.705, 19.387], [4.823, 5.474, 22.651], [4.823, 9.354, 24.123], [8.322, 0.225, 22.65], [6.573, 4.059, 22.167], [2.999, 4.985, 18.669], [2.928, 9.661, 19.898], [1.322, 9.355, 24.121], [8.252, 2.865, 19.397], [6.21, 5.071, 18.297], [3.074, 9.309, 22.166], [10.074, 2.81, 23.751], [1.167, 1.273, 17.839], [1.323, 5.474, 22.651], [1.322, 6.914, 24.175], [8.384, 0.1, 20.648], [0.656, 7.255, 14.452], [6.445, 6.874, 13.073], [1.614, 4.493, 16.633], [3.815, 3.452, 16.378], [4.728, 1.403, 14.767], [6.848, 1.448, 13.606], [2.35, 4.84, 12.271], [3.183, 10.384, 13.016], [9.44, 0.0, 13.405], [2.532, 8.846, 15.165], [4.911, 5.334, 20.559], [9.69, 9.142, 11.024], [1.554, 9.786, 18.204], [6.058, 8.904, 16.381], [6.138, 2.17, 17.324], [5.974, 4.424, 15.931], [8.547, 6.607, 17.438], [1.336, 6.998, 17.206]]}, "run_times": ["melt and quench of 2 cells with the learned potential PET-MAD, 64 runs (162 atoms): 1,986 to 5,332 s each on 4 vCPUs (AMD EPYC, Intel Xeon).", "r²SCAN relaxation, 128 runs (162 atoms): 138 to 1,000 s each on 16 vCPUs (AMD EPYC, Intel Xeon).", "HSE06 single point, 4 runs (162 atoms): 457 to 751 s each on 16 vCPUs (AMD EPYC)."]}